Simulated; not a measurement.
{"property": "XPS core-level shifts at a defect", "host": "α-quartz SiO₂", "formula": "SiO2", "space_group": "P3_221", "defect": "C on a site of Si next to S on a site of O", "symbol": "C_Si–S_O(0)", "charge": 0, "series": ["Core-level shifts of S in α-quartz SiO₂", "Core-level shifts of C in α-quartz SiO₂", "Core-level shifts of the host's atoms around a guest on a site of Si next to S on a site of O in α-quartz SiO₂"], "method": "Every value is calculated by DFT, and not measured, in the plane-wave PAW program VASP 6.6.1. The cell has 144 sites, on a lattice from r²SCAN in our DFT code, with one mean-value k-point, a cutoff of 410 eV and the PAW files C, O, S_GW and Si_GW. The start is the lowest state of this charge in an earlier search of many sites, shapes and spins, in r²SCAN and HSE06. Its relaxation is in the meta-GGA r²SCAN, as a closed shell. That state's bonds, charges and core levels are used to choose at most three atoms, within 5.5 Å of the defect. On that structure, r²SCAN, the screened hybrid HSE06 and the GGA PBEsol give each one's binding energy as the difference of two total energies (ΔSCF), without and with a whole core hole. Its electron leaves the cell, the valence electrons relax, and the atoms and the other core electrons are held. The hole has no spin, and there is no spin–orbit coupling. Such an energy holds a constant of the PAW file, so only its shift is given, from a reference in the same supercell. Our own code aligns each cell with the perfect one by its far atoms' core levels, and takes out the potential of a charged defect's images, as Kumagai and Oba's point charges (Phys. Rev. B 89, 195205) in the crystal's calculated static permittivity. Bader charges are from critic2, with the smooth valence density summed in the whole density's basins, so they can differ from all-electron ones. The warm-ups start from neutral atoms' density, which in a charged cell draws a harmless warning from VASP's mixer (BRMIX).", "definitions": "A positive shift is to a higher binding energy. It's that between two peaks of one sample, with one Fermi level, in the limit of few defects. A defect that moves the Fermi level also moves all the peaks together, which isn't counted. A charged defect's own potential is counted, with no screening by free carriers or by a nearby defect of the other sign. The initial-state part is from the Kohn–Sham core level in the ground state, and the screening part is the rest, which is negative where the electrons screen the hole better than at the reference. The final state is the one that an SCF with a closed shell reached, and there are no satellites, widths or intensities. Few atoms lie beside a dilute defect, so a shift doesn't show that its peak could be seen. A small v is a vacancy.", "lab_check": "This method missed its lab check, whose mark was a mean miss of 25%. On 36 shifts of a host's atom with one or two known bonds changed, r²SCAN's mean miss was 0.63 eV, or 56% of the measured shifts' mean size (59% in HSE06 and 52% in PBEsol). Of the 34 that were measured at 0.3 eV or more, it gave 33 the right sign and 1 almost no shift, but it gave the smaller shift of Si–H in silicon the wrong sign. All are lines of O, C, Si, Ge or As, so no metal's line was checked, and none was measured at a lone defect in a bulk crystal. They are of the same bond at a surface, at an interface or in a film, where its strain, screening and charge differ. Our shift was too large in 13 of the 14 where our defect was charged (mostly O–H), and too small in 15 of the 22 where it was neutral. On 6 shifts between two forms of a guest, mostly in heavily doped or implanted samples, r²SCAN's mean miss was 2.55 eV (89%), with every sign right. Most of that miss is from two shifts in SiO₂ between forms of opposite charge, which it made about 2.5 times too large.", "known_error": "In our tests in r²SCAN, a cell about twice as large moved 35 shifts at 16 charged defects by a mean 0.02 eV (1.5% of their mean size) and at most 0.08, and 12 shifts at 6 neutral ones by a mean 0.04 eV (6%) and at most 0.15, at a deep defect in silicon. A cutoff of 600 eV with harder PAW files for the light elements moved 20 shifts by a mean 0.01 eV (0.7%). Like atoms' core levels in the perfect cells differ by up to 0.04 eV, and mostly by under 0.01, so a shift of under 0.1 eV means little. Searching 61 defects again, with three times the random moves, found a lower state at 7 of their 183 stable charges (4%).", "notes": ["In our tests on a few gas molecules, the frozen core of this PAW file for S made S 2p shifts about 6% larger than all-electron ΔSCF's in PySCF.", "In our tests on a few gas molecules, the frozen core of this PAW file for Si made Si 2p shifts about 10% larger than all-electron ΔSCF's in PySCF with bonds to F or Cl, and about 20% with bonds to O."], "lines": [{"line": "S 2p", "atom": "S1", "which": "the defect's own S", "neighbours_in_r²SCAN": "1 C at 1.86 Å and 1 Si at 2.09 Å", "Bader_charge_in_r²SCAN_e": -0.7, "against": "the line of S_O(0) in the same crystal", "shift_eV": {"r²SCAN": 0.16, "HSE06": 0.2, "PBEsol": 0.14}, "agreement_between_methods": "The three methods agree on the sign. They span 0.06 eV, or 36% of their mean size.", "parts_in_r²SCAN_eV": {"initial_state": 0.34, "screening": -0.18}, "alignment_and_images_included_in_r²SCAN_eV": -0.05, "reference_sites_in_r²SCAN": [{"neighbours": "2 Si at 2.07 to 2.08 Å", "Bader_charge_e": -1.39}]}, {"line": "C 1s", "atom": "C2", "which": "the defect's own C", "neighbours_in_r²SCAN": "3 O at 1.38 to 1.40 Å and 1 S at 1.86 Å", "Bader_charge_in_r²SCAN_e": 1.75, "against": "the line of C_Si(0) in the same crystal", "shift_eV": {"r²SCAN": -1.44, "HSE06": -1.48, "PBEsol": -1.38}, "agreement_between_methods": "The three methods agree on the sign. They span 0.10 eV, or 7% of their mean size.", "parts_in_r²SCAN_eV": {"initial_state": -0.86, "screening": -0.58}, "alignment_and_images_included_in_r²SCAN_eV": 0.07, "reference_sites_in_r²SCAN": [{"neighbours": "4 O at 1.39 to 1.40 Å", "Bader_charge_e": 2.32}]}, {"line": "Si 2p", "atom": "Si6", "which": "the Si whose bonds the defect changes most, or one of several such, which is on or near a site of its own, 2.1 Å from the nearest part of the defect", "neighbours_in_r²SCAN": "3 O at 1.61 to 1.62 Å and 1 S at 2.09 Å", "Bader_charge_in_r²SCAN_e": 3.11, "against": "the line of Si in the perfect crystal", "shift_eV": {"r²SCAN": -0.38, "HSE06": -0.35, "PBEsol": -0.37}, "agreement_between_methods": "The three methods agree on the sign. They span 0.03 eV, or 8% of their mean size.", "parts_in_r²SCAN_eV": {"initial_state": 0.07, "screening": -0.45}, "alignment_and_images_included_in_r²SCAN_eV": 0.02, "reference_sites_in_r²SCAN": [{"neighbours": "4 O at 1.61 to 1.62 Å", "Bader_charge_e": 3.23}]}], "structure_in_r²SCAN": {"shape": "One S lies 0.62 Å from a 2-fold site of O, with 1 C at 1.86 Å, 1 Si at 2.09 Å and 2 O at 2.62 to 2.63 Å. One C lies on a 4-fold site of Si, with 3 O at 1.38 to 1.40 Å and 1 S at 1.86 Å. Those two atoms are 1.86 Å apart.", "largest_force_eV_per_Å": 0.03, "triplet_above_the_closed_shell_at_this_structure_and_k_point_eV": 4.66, "nearest_and_most_shifted_atoms": {"columns": "atom, x, y and z (Å from the defect's middle), Bader charge (e), and initial-state shift (eV; C 1s, O 1s, S 2p and Si 2p) from its own site in the perfect crystal, or for one of the defect's own atoms from its reference", "rows": ["S1 -0.476 -0.521 0.606 -0.70 +0.34", "C2 0.477 0.521 -0.606 +1.75 -0.86", "O3 -0.111 1.731 -0.901 -1.39 +0.69", "O4 1.738 0.742 -0.057 -1.39 +0.62", "O5 0.574 -0.233 -1.776 -1.39 +0.62", "Si6 -2.263 0.308 1.316 +3.11 +0.07", "O7 -2.904 -1.033 1.954 -1.61 +0.06", "Si8 -1.012 2.389 -2.116 +3.23 +0.32", "Si9 1.350 -1.593 -2.269 +3.23 +0.29", "Si10 2.645 0.316 1.256 +3.23 +0.31", "O11 2.218 -1.051 1.995 -1.62 +0.04", "O12 -0.731 -3.580 0.231 -1.62 -0.03", "O13 -3.206 0.893 0.146 -1.61 +0.06", "O14 -2.124 1.425 2.471 -1.62 +0.07", "O15 0.423 -2.914 2.547 -1.62 +0.00", "O16 2.167 -2.269 -1.051 -1.61 +0.22", "O17 0.323 -2.673 -2.906 -1.61 +0.14"]}, "references": {"C_Si(0)": "One C lies on a 4-fold site of Si, with 4 O at 1.39 to 1.40 Å.", "S_O(0)": "One S lies 0.62 Å from a 2-fold site of O, with 2 Si at 2.07 to 2.08 Å."}, "primitive_cell_Å": ["4.9192 0.0000 0.0000", "-2.4596 4.2602 0.0000", "0.0000 0.0000 5.4160"], "supercell_matrix": [[-2, 1, 0], [-2, -3, 0], [2, 1, 2]], "nearest_image_Å": 13}, "run_times": ["r²SCAN relaxation in VASP, with core levels and a triplet's single point, 3 runs (144 atoms): 675 to 1,384 s each on 16 vCPUs (AMD EPYC).", "r²SCAN relaxation of the perfect cell in VASP, with core levels and Bader charges (144 atoms): 271 s on 16 vCPUs (Intel Xeon).", "r²SCAN single point in VASP, and its Bader charges in critic2, 4 runs (144 atoms): 183 to 258 s each on 16 vCPUs (AMD EPYC).", "r²SCAN single points without a core hole and with each, in VASP, from a semilocal warm-up, 5 runs (144 atoms): 248 to 576 s each on 16 vCPUs (AMD EPYC, Intel Xeon).", "HSE06 single point without a core hole, in VASP, from a semilocal warm-up, 4 runs (144 atoms): 511 to 708 s each on 16 vCPUs (AMD EPYC).", "HSE06 single point with a core hole, in VASP, from a semilocal warm-up, 7 runs (144 atoms): 457 to 1,044 s each on 16 vCPUs (AMD EPYC, Intel Xeon).", "PBEsol single points without a core hole and with each, in VASP, from a semilocal warm-up, 5 runs (144 atoms): 152 to 217 s each on 16 vCPUs (AMD EPYC).", "PBEsol single point without a core hole, in VASP, from a semilocal warm-up (144 atoms): 74 s on 16 vCPUs (Intel Xeon)."]}